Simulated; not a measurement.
{"material": "Pnma Ni₂Si(001) on C2/m Pt₃Si(11-1)", "family": "joints between two conductors", "design": {"substrate": "Pt3Si", "film": "Ni2Si", "fit": 1}, "method": "One abrupt interface between two stoichiometric slabs in vacuum, at 0 K, with the film strained to the substrate. Indices are on the axes of each space group's standard setting. Each crystal was relaxed beforehand in r²SCAN+rVV10 in VASP. The learned potential PET-MAD ranked its faces and endings, and with D3 chose the arrangement, and but for magnetic metals and some other magnets set the film's thinning and inner displacements and each slab's far face, which DFT holds as they are. r²SCAN+rVV10 in our DFT code (PAW, 480 eV, dipole correction) relaxed up to 6 Å on each side of the interface, and the same atoms of each slab alone, for up to three pairs of endings. The values are those of the pair with the highest work of separation less the cost of its two cuts, which is the potential's less what the bare slabs gain in DFT.", "check_against_measurements": {"summary": "The works were compared with published values for 30 pairs. The 6 pairs of solid elements, whose values rest on estimated surface energies, were 0.27 J/m² off (root mean square), but the 24 of a metal on a carbide, nitride or boride, mostly measured as liquid drops and then raised by 28% (the median by which the solid metals' calculated surface energies exceed their liquids' measured surface tensions), were 1.3 J/m² too high on average, and their differences hardly beat predicting none (1.15 against 1.26 J/m²). The work functions of 41 faces, nearly all of elements, were 0.31 eV off, and 0.11 eV too low on average. Works between other compounds, and the distance, are unchecked. About a fifth of the library was added after this comparison: most of its magnets, ordered alloys and semimetals, every crystal of over 24 atoms, and those with Pr, Nd or a noble gas.", "properties": {"work of separation": {"bar": "missed, with an error in a change of 1.18 J/m², against a bar of 0.45 and 1.44 for predicting no change", "least_change_taken_as_resolved": "1.45 J/m²"}, "contact potential": {"bar": "missed, with an error in a change of 0.41 eV, against a bar of 0.30 and 0.82 for predicting no change", "least_change_taken_as_resolved": "0.45 eV"}}}, "warnings": ["Nothing tests how far the two crystals would react in time, or whether this interface could be grown. Other faces, endings or oxygen contents can give very different values."], "substrate": {"formula": "Pt3Si", "space_group": "C2/m", "lattice_lengths_A": [7.682, 7.844, 5.382], "face": "(11-1)", "cells_in_the_ending": 1, "outer_planes_before_relaxing": "Pt, Pt₂Si at 0.7 Å, Pt₂Si at 2.5 Å", "on_the_relaxed_bare_face": "each element's outermost atom lies at a depth of 0.0 Å for Pt and 0.3 Å for Si", "bare_work_function_eV": 5.38}, "film": {"formula": "Ni2Si", "space_group": "Pnma", "lattice_lengths_A": [4.913, 3.698, 6.996], "face": "(001)", "cells_in_the_ending": 1, "outer_planes_before_relaxing": "Ni, Si at 0.6 Å, Ni at 1.0 Å, Ni at 1.9 Å", "on_the_relaxed_bare_face": "each element's outermost atom lies at a depth of 0.0 Å for Ni and 0.5 Å for Si", "note": "The lattice lengths are the unstrained crystal's, and the bare levels the strained film's.", "bare_work_function_eV": 4.75}, "fit": "6 cells of Ni₂Si(001) on 4 of Pt₃Si(11-1), with [100] along [314], in 106.9 Å² and 240 atoms; the film is strained by −0.4% and −1.6% in the plane and +1.0% along its normal", "values": {"work_of_separation_J_per_m2": 3.65, "shortest_distance_across_A": 2.21, "contact_potential_eV": -0.63}, "standard_errors": {"work_of_separation_J_per_m2": 0.04, "contact_potential_eV": 0.1, "shortest_distance_across_A": 0.02}, "definitions": {"work_of_separation_J_per_m2": "The energy to part the interface into two relaxed slabs, with the film still strained.", "shortest_distance_across_A": "The shortest distance between an atom of the substrate and one of the film.", "contact_potential_eV": "The film's work function less the substrate's, on the bare faces that join.", "standard_errors": "Rough allowances for tied endings, a field in a slab, charge in r²SCAN's bands or a semimetal's gap on the k-mesh. They aren't statistical, and leave out the method's own error."}, "search": ["the learned potential PET-MAD, with D3's dispersion, relaxed 96 placings of 6 pairs of endings, and has a work of separation of 3.92 J/m² for this one", "Pt₃Si ends, before relaxing and in one cell of its face, in Pt, Pt₂Si at 0.7 Å, Pt₂Si at 2.5 Å", "Ni₂Si ends, before relaxing and in one cell of its face, in Ni, Si at 0.6 Å, Ni at 1.0 Å, Ni at 1.9 Å"], "other_endings": ["in the same DFT with Ni₂Si ending in Ni, Si at 0.4 Å, Ni at 1.0 Å, Ni at 1.6 Å, which ranks 0.04 J/m² behind: contact potential −0.82 eV and work of separation 3.56 J/m², with a bare work function of 4.56 eV for Ni₂Si and Ni–Si nearest across (its joined cell's furthest atom, of Si, moved 1.08 Å)", "in the same DFT with Pt₃Si ending in Pt₂Si, Pt at 0.8 Å, Pt at 2.0 Å, Pt₂Si at 2.7 Å, which ranks 0.09 J/m² behind: contact potential −0.71 eV and work of separation 3.69 J/m², with a bare work function of 5.46 eV for Pt₃Si and Ni–Si nearest across (its joined cell's furthest atom, of Pt, moved 1.33 Å; less sure, for a rearranged joined cell)", "another pair of endings ties with the first, in this ranking or in the potential's alone, so its values could have come first"], "bonding": "shortest distance across 2.21 Å (Ni–Si, the film's atom first); contacts within 1.17 times their covalent radii and 0.7 Å of both atoms' shortest: Ni–Si 5.6 per nm² at 2.21–2.71 Å, Si–Pt 11.2 per nm² at 2.33–2.85 Å, Ni–Pt 24.3 per nm² at 2.47–3.03 Å", "structure": {"cell_A": [[-0.121, 9.733, 0.0], [-10.979, 0.0, 0.0], [0.0, 0.0, 40.32]], "symbols": "Pt Pt Si Pt Pt Si Pt Pt Pt Pt Si Pt Pt Si Pt Pt Pt Pt Si Pt Pt Si Pt Pt Pt Pt Si Pt Pt Si Pt Pt Pt Pt Si Pt Pt Si Pt Pt Pt Pt Si Pt Pt Si Pt Pt Pt Pt Si Pt Pt Si Pt Pt Pt Pt Si Pt Pt Si Pt Pt Pt Pt Si Pt Pt Si Pt Pt Pt Pt Si Pt Pt Si Pt Pt Pt Pt Si Pt Pt Si Pt Pt Pt Pt Si Pt Pt Si Pt Pt Ni Si Ni Ni Si Ni Ni Si Ni Ni Si Ni Ni Si Ni Ni Si Ni Ni Si Ni Ni Si Ni Ni Si Ni Ni Si Ni Ni Si Ni Ni Si Ni Ni Si Ni Ni Si Ni Ni Si Ni Ni Si Ni Ni Si Ni Ni Si Ni Ni Si Ni Ni Si Ni Ni Si Ni Ni Si Ni Ni Si Ni Ni Si Ni Ni Si Ni Ni Si Ni Ni Si Ni Ni Si Ni Ni Si Ni Ni Si Ni Ni Si Ni Ni Si Ni Ni Si Ni Ni Si Ni Ni Si Ni Ni Si Ni Ni Si Ni Ni Si Ni Ni Si Ni Ni Si Ni Ni Si Ni Ni Si Ni Ni Si Ni Ni Si Ni Ni Si Ni Ni Si Ni Ni Si Ni Ni Si Ni", "substrate_atoms": 96, "positions_from_the_learned_potential_A": [[-5.99, 5.3, 7.07], [-3.19, 4.63, 7.29], [-1.62, 7.35, 7.33], [-4.04, 7.35, 7.52], [-2.21, 8.71, 9.3], [-4.55, 9.18, 9.13], [-5.99, 6.46, 9.47], [-3.28, 6.13, 9.97], [-5.57, 8.5, 11.21], [-2.91, 8.2, 11.83], [-4.38, 5.45, 11.91], [-6.75, 5.91, 12.02], [-4.7, 7.1, 13.65], [-1.58, 7.56, 13.77], [-0.37, 9.67, 13.83], [-3.13, 9.4, 14.38], [-2.66, 6.84, 15.71], [-5.56, 6.56, 16.14], [-4.37, 8.61, 16.16], [-1.07, 9.11, 16.43], [-7.14, 5.5, 18.1], [-4.3, 6.13, 18.07], [-2.97, 8.17, 18.24], [-5.8, 7.87, 18.72], [-3.19, 0.44, 7.07], [-0.51, 9.49, 7.29], [-9.79, 2.48, 7.33], [-1.23, 2.49, 7.52], [-10.38, 3.84, 9.3], [-1.74, 4.31, 9.13], [-3.18, 1.59, 9.47], [-0.47, 1.27, 9.97], [-2.76, 3.64, 11.21], [-0.1, 3.34, 11.83], [-1.58, 0.58, 11.91], [-3.95, 1.04, 12.02], [-1.89, 2.23, 13.65], [-9.75, 2.69, 13.77], [-8.58, 4.78, 13.85], [-0.36, 4.54, 14.49], [-10.87, 2.0, 15.72], [-2.67, 1.76, 16.16], [-1.46, 3.88, 16.44], [-9.3, 4.29, 16.61], [-4.51, 0.6, 17.75], [-1.4, 1.02, 18.06], [-0.12, 3.11, 18.38], [-2.94, 2.65, 18.78], [-0.5, 5.3, 7.07], [-8.68, 4.63, 7.29], [-7.11, 7.35, 7.33], [-9.53, 7.35, 7.52], [-7.7, 8.71, 9.3], [-10.04, 9.18, 9.13], [-0.5, 6.46, 9.47], [-8.77, 6.13, 9.97], [-11.06, 8.5, 11.21], [-8.4, 8.2, 11.83], [-9.87, 5.45, 11.91], [-1.26, 5.91, 12.02], [-10.19, 7.1, 13.65], [-7.07, 7.56, 13.77], [-5.87, 9.66, 13.85], [-8.68, 9.41, 14.42], [-8.25, 6.81, 15.68], [-10.98, 6.5, 16.47], [-9.7, 8.63, 16.41], [-6.79, 9.09, 16.43], [-2.04, 5.37, 18.26], [-9.71, 5.76, 18.49], [-8.56, 7.88, 18.46], [-0.44, 7.55, 19.07], [-8.68, 0.44, 7.07], [-6.0, 9.49, 7.29], [-4.3, 2.48, 7.33], [-6.72, 2.49, 7.52], [-4.89, 3.84, 9.3], [-7.23, 4.31, 9.13], [-8.67, 1.59, 9.47], [-5.96, 1.27, 9.97], [-8.25, 3.64, 11.21], [-5.59, 3.34, 11.83], [-7.06, 0.58, 11.91], [-9.44, 1.04, 12.02], [-7.38, 2.23, 13.65], [-4.26, 2.69, 13.77], [-3.06, 4.8, 13.82], [-5.88, 4.51, 14.39], [-5.42, 2.03, 15.65], [-8.18, 1.72, 16.29], [-6.96, 3.84, 16.37], [-3.85, 4.31, 16.42], [-9.93, 0.54, 18.16], [-6.77, 1.04, 18.14], [-5.57, 3.18, 18.34], [-8.28, 2.75, 18.96], [-0.55, 2.69, 33.25], [-9.75, 6.39, 32.75], [-9.71, 4.09, 32.36], [-0.59, 5.66, 31.56], [-0.56, 3.43, 31.14], [-9.76, 7.06, 30.43], [-9.73, 4.63, 29.89], [-0.59, 5.85, 29.24], [-0.56, 3.27, 28.84], [-9.74, 6.5, 28.01], [-9.72, 3.9, 27.61], [-0.58, 5.12, 26.96], [-0.55, 2.69, 26.36], [-9.75, 6.33, 25.71], [-9.7, 4.06, 25.3], [-0.6, 5.68, 24.5], [-0.55, 3.41, 24.13], [-9.77, 7.07, 23.47], [-9.66, 4.63, 22.74], [-0.54, 5.91, 22.26], [-0.58, 3.21, 21.87], [-9.73, 6.75, 20.99], [-9.81, 3.56, 20.58], [-0.29, 5.11, 20.12], [-0.61, 7.56, 33.25], [-9.69, 1.52, 32.75], [-9.77, 8.95, 32.36], [-0.53, 0.8, 31.56], [-0.62, 8.3, 31.14], [-9.7, 2.19, 30.43], [-9.79, 9.5, 29.89], [-0.53, 0.98, 29.24], [-0.62, 8.13, 28.84], [-9.68, 1.64, 28.01], [-9.78, 8.77, 27.61], [-0.52, 0.26, 26.96], [-0.61, 7.56, 26.36], [-9.69, 1.47, 25.71], [-9.77, 8.92, 25.32], [-0.53, 0.82, 24.51], [-0.63, 8.29, 24.09], [-9.71, 2.2, 23.4], [-9.8, 9.48, 22.89], [-0.57, 0.97, 22.26], [-0.63, 8.15, 21.8], [-9.71, 1.4, 20.99], [-9.84, 8.9, 20.39], [-0.76, 0.26, 20.06], [-7.87, 2.69, 33.25], [-6.09, 6.39, 32.75], [-6.05, 4.09, 32.36], [-7.91, 5.66, 31.56], [-7.88, 3.43, 31.14], [-6.1, 7.06, 30.43], [-6.07, 4.63, 29.89], [-7.91, 5.85, 29.24], [-7.88, 3.27, 28.84], [-6.08, 6.5, 28.01], [-6.06, 3.9, 27.61], [-7.9, 5.12, 26.96], [-7.87, 2.69, 26.36], [-6.09, 6.33, 25.71], [-6.05, 4.05, 25.3], [-7.91, 5.68, 24.5], [-7.88, 3.4, 24.06], [-6.09, 7.05, 23.4], [-6.16, 4.63, 22.81], [-7.92, 6.06, 22.28], [-7.87, 3.09, 21.76], [-6.12, 6.42, 20.86], [-6.23, 4.03, 20.48], [-8.26, 5.07, 20.29], [-7.93, 7.56, 33.25], [-6.03, 1.52, 32.75], [-6.11, 8.95, 32.36], [-7.85, 0.8, 31.56], [-7.94, 8.3, 31.14], [-6.04, 2.19, 30.43], [-6.13, 9.5, 29.89], [-7.85, 0.98, 29.24], [-7.94, 8.13, 28.84], [-6.02, 1.64, 28.01], [-6.12, 8.77, 27.61], [-7.84, 0.26, 26.96], [-7.93, 7.56, 26.36], [-6.03, 1.47, 25.71], [-6.11, 8.92, 25.35], [-7.85, 0.84, 24.48], [-7.93, 8.27, 24.1], [-6.04, 2.18, 23.38], [-6.08, 9.47, 22.97], [-7.77, 0.91, 22.18], [-7.94, 8.26, 21.76], [-5.98, 1.69, 20.77], [-6.06, 8.96, 20.73], [-7.8, 0.26, 19.92], [-4.21, 2.69, 33.25], [-2.43, 6.39, 32.75], [-2.39, 4.09, 32.36], [-4.25, 5.66, 31.56], [-4.22, 3.43, 31.14], [-2.44, 7.06, 30.43], [-2.41, 4.63, 29.89], [-4.25, 5.85, 29.24], [-4.22, 3.27, 28.84], [-2.42, 6.5, 28.01], [-2.4, 3.9, 27.61], [-4.24, 5.12, 26.96], [-4.21, 2.69, 26.36], [-2.43, 6.33, 25.71], [-2.41, 4.06, 25.32], [-4.26, 5.7, 24.46], [-4.23, 3.42, 24.06], [-2.44, 7.05, 23.38], [-2.41, 4.61, 22.88], [-4.27, 5.77, 22.13], [-4.28, 3.3, 21.75], [-2.37, 6.33, 20.93], [-2.28, 4.0, 20.59], [-4.24, 4.94, 19.91], [-4.27, 7.56, 33.25], [-2.37, 1.52, 32.75], [-2.45, 8.95, 32.36], [-4.19, 0.8, 31.56], [-4.28, 8.3, 31.14], [-2.38, 2.19, 30.43], [-2.47, 9.5, 29.89], [-4.19, 0.98, 29.24], [-4.28, 8.13, 28.84], [-2.36, 1.64, 28.01], [-2.46, 8.77, 27.61], [-4.18, 0.26, 26.96], [-4.27, 7.56, 26.36], [-2.37, 1.47, 25.71], [-2.45, 8.92, 25.32], [-4.2, 0.82, 24.49], [-4.27, 8.26, 24.12], [-2.38, 2.2, 23.48], [-2.53, 9.5, 22.83], [-4.24, 1.06, 22.21], [-4.29, 8.01, 21.83], [-2.4, 1.72, 21.07], [-2.46, 8.52, 20.57], [-3.98, 0.18, 20.12]], "relaxed_positions_A": [[-5.99, 5.3, 7.07], [-3.19, 4.63, 7.29], [-1.62, 7.35, 7.33], [-4.04, 7.35, 7.52], [-2.21, 8.71, 9.3], [-4.55, 9.18, 9.13], [-5.99, 6.46, 9.47], [-3.28, 6.13, 9.97], [-5.57, 8.5, 11.21], [-2.91, 8.2, 11.83], [-4.38, 5.45, 11.91], [-6.75, 5.91, 12.02], [-4.7, 7.1, 13.65], [-1.58, 7.56, 13.77], [-0.36, 9.68, 13.82], [-3.14, 9.39, 14.37], [-2.67, 6.84, 15.72], [-5.57, 6.54, 16.14], [-4.38, 8.61, 16.17], [-1.04, 9.08, 16.39], [-7.21, 5.45, 18.05], [-4.16, 6.09, 17.95], [-2.9, 8.17, 18.26], [-5.74, 7.67, 18.7], [-3.19, 0.44, 7.07], [-0.51, 9.49, 7.29], [-9.79, 2.48, 7.33], [-1.23, 2.49, 7.52], [-10.38, 3.84, 9.3], [-1.74, 4.31, 9.13], [-3.18, 1.59, 9.47], [-0.47, 1.27, 9.97], [-2.76, 3.64, 11.21], [-0.1, 3.34, 11.83], [-1.58, 0.58, 11.91], [-3.95, 1.04, 12.02], [-1.89, 2.23, 13.65], [-9.75, 2.69, 13.77], [-8.57, 4.78, 13.86], [-0.36, 4.53, 14.47], [-10.85, 1.98, 15.73], [-2.66, 1.71, 16.15], [-1.42, 3.81, 16.44], [-9.32, 4.25, 16.59], [-4.49, 0.55, 17.8], [-1.39, 0.97, 18.04], [-0.08, 3.05, 18.41], [-2.91, 2.62, 18.76], [-0.5, 5.3, 7.07], [-8.68, 4.63, 7.29], [-7.11, 7.35, 7.33], [-9.53, 7.35, 7.52], [-7.7, 8.71, 9.3], [-10.04, 9.18, 9.13], [-0.5, 6.46, 9.47], [-8.77, 6.13, 9.97], [-11.06, 8.5, 11.21], [-8.4, 8.2, 11.83], [-9.87, 5.45, 11.91], [-1.26, 5.91, 12.02], [-10.19, 7.1, 13.65], [-7.07, 7.56, 13.77], [-5.87, 9.66, 13.86], [-8.67, 9.4, 14.42], [-8.24, 6.79, 15.69], [-10.97, 6.48, 16.46], [-9.67, 8.6, 16.41], [-6.79, 9.07, 16.48], [-1.96, 5.34, 18.23], [-9.68, 5.76, 18.48], [-8.51, 7.89, 18.46], [-0.38, 7.54, 19.07], [-8.68, 0.44, 7.07], [-6.0, 9.49, 7.29], [-4.3, 2.48, 7.33], [-6.72, 2.49, 7.52], [-4.89, 3.84, 9.3], [-7.23, 4.31, 9.13], [-8.67, 1.59, 9.47], [-5.96, 1.27, 9.97], [-8.25, 3.64, 11.21], [-5.59, 3.34, 11.83], [-7.06, 0.58, 11.91], [-9.44, 1.04, 12.02], [-7.38, 2.23, 13.65], [-4.26, 2.69, 13.77], [-3.04, 4.81, 13.83], [-5.87, 4.51, 14.37], [-5.41, 2.01, 15.67], [-8.18, 1.68, 16.32], [-6.96, 3.79, 16.34], [-3.82, 4.27, 16.41], [-9.93, 0.51, 18.17], [-6.73, 1.03, 18.16], [-5.54, 3.18, 18.34], [-8.26, 2.74, 18.97], [-0.54, 2.68, 33.28], [-9.74, 6.37, 32.78], [-9.7, 4.07, 32.39], [-0.58, 5.65, 31.59], [-0.55, 3.41, 31.17], [-9.75, 7.05, 30.46], [-9.72, 4.62, 29.92], [-0.58, 5.84, 29.27], [-0.55, 3.25, 28.87], [-9.73, 6.49, 28.04], [-9.71, 3.88, 27.64], [-0.57, 5.11, 26.99], [-0.54, 2.67, 26.39], [-9.74, 6.32, 25.74], [-9.69, 4.05, 25.33], [-0.59, 5.69, 24.52], [-0.54, 3.44, 24.13], [-9.76, 7.08, 23.51], [-9.66, 4.66, 22.75], [-0.53, 5.94, 22.28], [-0.57, 3.24, 21.86], [-9.72, 6.76, 21.0], [-9.78, 3.6, 20.6], [-0.27, 5.13, 20.13], [-0.6, 7.54, 33.28], [-9.68, 1.5, 32.78], [-9.76, 8.94, 32.39], [-0.52, 0.78, 31.59], [-0.61, 8.28, 31.17], [-9.69, 2.18, 30.46], [-9.78, 9.49, 29.92], [-0.52, 0.97, 29.27], [-0.61, 8.12, 28.87], [-9.67, 1.62, 28.04], [-9.77, 8.75, 27.64], [-0.51, 0.24, 26.99], [-0.6, 7.54, 26.39], [-9.68, 1.45, 25.74], [-9.76, 8.91, 25.35], [-0.52, 0.83, 24.53], [-0.62, 8.33, 24.09], [-9.69, 2.21, 23.45], [-9.79, 9.5, 22.89], [-0.56, 1.01, 22.27], [-0.62, 8.17, 21.8], [-9.71, 1.44, 21.0], [-9.84, 8.91, 20.39], [-0.76, 0.28, 20.08], [-7.86, 2.68, 33.28], [-6.08, 6.37, 32.78], [-6.04, 4.07, 32.39], [-7.9, 5.65, 31.59], [-7.87, 3.41, 31.17], [-6.09, 7.05, 30.46], [-6.06, 4.62, 29.92], [-7.9, 5.84, 29.27], [-7.87, 3.25, 28.87], [-6.07, 6.49, 28.04], [-6.05, 3.88, 27.64], [-7.89, 5.11, 26.99], [-7.86, 2.67, 26.39], [-6.08, 6.32, 25.74], [-6.04, 4.04, 25.32], [-7.9, 5.69, 24.52], [-7.87, 3.45, 24.07], [-6.08, 7.08, 23.46], [-6.15, 4.65, 22.82], [-7.92, 6.1, 22.3], [-7.86, 3.12, 21.78], [-6.12, 6.45, 20.95], [-6.21, 4.04, 20.46], [-8.21, 5.09, 20.3], [-7.92, 7.54, 33.28], [-6.02, 1.5, 32.78], [-6.1, 8.94, 32.39], [-7.84, 0.78, 31.59], [-7.93, 8.28, 31.17], [-6.03, 2.18, 30.46], [-6.12, 9.49, 29.92], [-7.84, 0.97, 29.27], [-7.93, 8.12, 28.87], [-6.01, 1.62, 28.04], [-6.11, 8.75, 27.64], [-7.83, 0.24, 26.99], [-7.92, 7.54, 26.39], [-6.02, 1.45, 25.74], [-6.1, 8.91, 25.35], [-7.84, 0.85, 24.5], [-7.92, 8.32, 24.09], [-6.03, 2.21, 23.42], [-6.05, 9.5, 22.89], [-7.78, 0.95, 22.21], [-7.93, 8.29, 21.75], [-5.98, 1.68, 20.81], [-6.06, 8.92, 20.63], [-7.82, 0.3, 19.95], [-4.2, 2.68, 33.28], [-2.42, 6.37, 32.78], [-2.38, 4.07, 32.39], [-4.24, 5.65, 31.59], [-4.21, 3.41, 31.17], [-2.43, 7.05, 30.46], [-2.4, 4.62, 29.92], [-4.24, 5.84, 29.27], [-4.21, 3.25, 28.87], [-2.41, 6.49, 28.04], [-2.39, 3.88, 27.64], [-4.23, 5.11, 26.99], [-4.2, 2.67, 26.39], [-2.42, 6.32, 25.74], [-2.4, 4.05, 25.35], [-4.24, 5.71, 24.49], [-4.22, 3.47, 24.05], [-2.42, 7.07, 23.43], [-2.39, 4.62, 22.87], [-4.26, 5.8, 22.16], [-4.28, 3.37, 21.72], [-2.34, 6.35, 20.96], [-2.29, 4.02, 20.54], [-4.25, 5.06, 19.91], [-4.26, 7.54, 33.28], [-2.36, 1.5, 32.78], [-2.44, 8.94, 32.39], [-4.18, 0.78, 31.59], [-4.27, 8.28, 31.17], [-2.37, 2.18, 30.46], [-2.46, 9.49, 29.92], [-4.18, 0.97, 29.27], [-4.27, 8.12, 28.87], [-2.35, 1.62, 28.04], [-2.45, 8.75, 27.64], [-4.17, 0.24, 26.99], [-4.26, 7.54, 26.39], [-2.36, 1.45, 25.74], [-2.44, 8.91, 25.33], [-4.19, 0.83, 24.5], [-4.26, 8.3, 24.12], [-2.37, 2.22, 23.52], [-2.54, 9.52, 22.8], [-4.22, 1.16, 22.24], [-4.29, 8.01, 21.82], [-2.38, 1.78, 21.09], [-2.46, 8.53, 20.58], [-3.97, 0.21, 20.19]], "largest_force_eV_per_A": 0.029}, "run_times": ["structure search with the learned potential PET-MAD and D3 (240 atoms): 988 s on 16 vCPUs (AMD EPYC).", "r²SCAN+rVV10 relaxation of a slab in our DFT code, 7 runs (96 to 240 atoms): 106 to 1,068 s each on 16 vCPUs (AMD EPYC, Intel Xeon).", "r²SCAN+rVV10 single point of a slab in our DFT code, 3 runs (240 atoms): 624 to 761 s each on 60 vCPUs (Intel Xeon).", "r²SCAN+rVV10 single point of a slab in our DFT code, 4 runs (96 to 144 atoms): 153 to 421 s each on 16 vCPUs (AMD EPYC, Intel Xeon)."]}